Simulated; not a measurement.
{"formula": "Sr2ScTeO6", "space_group": "R-3", "property": "electric field gradients and quadrupole couplings", "method": {"name": "r²SCAN", "program": "dft", "known_error": "In our tests on 74 crystals, 83 quadrupole couplings of various elements lay typically 10% from the measured ones, and within 25% four times in five, though small ones can be far off."}, "notes": ["The gradients are for atoms at rest. Vzz is the tensor's principal value of largest size. A coupling is the size of eQVzz/h, for the isotope's tabulated quadrupole moment Q (Stone, IAEA, INDC(NDS)-0833, 2021).", "Spin–orbit coupling is left out, which can move the gradients at and beside Te. In our tests it moved some heavy elements' by next to nothing, and Bi's in Bi₂Se₃ by over half."], "caution": "Some of these results are doubtful; see the notes after them.", "values": {"sites": {"Sr": {"Vzz_1e21_V_per_m2": 4.49, "asymmetry": 0.0, "isotope": "87Sr", "quadrupole_coupling_size_MHz": 33.1, "highest_NQR_line_MHz": 5.52}, "Sc": {"Vzz_1e21_V_per_m2": 0.85, "asymmetry": 0.0, "Vzz_axis": "along c", "isotope": "45Sc", "quadrupole_coupling_size_MHz": 4.52, "highest_NQR_line_MHz": 0.968}, "Te": {"Vzz_1e21_V_per_m2": 0.09, "asymmetry": 0.0}, "O": {"Vzz_1e21_V_per_m2": 7.91, "asymmetry": 0.16, "isotope": "17O", "quadrupole_coupling_size_MHz": 4.89, "highest_NQR_line_MHz": 1.46}}}, "structure": {"cell": {"a": 5.79, "c": 13.997}, "sites": [["Sr", "6c", 0, 0, 0.2504], ["Sc", "3a", 0, 0, 0], ["Te", "3b", 0, 0, 0.5], ["O", "18f", 0.0048, 0.441, 0.2493]], "relaxed_in": "r²SCAN", "starting_structure": "a calculated one from the Alexandria database"}, "ground_state": {"method": "r²SCAN", "program": "dft", "energy_above_hull_meV_per_atom": 115, "magnetic_order": "none", "kind_of_order_is_decided_in_this_method": false}, "notes_on_the_results": {"notes": ["At Sr, Te and O, a coarser mesh of k-points may change the gradient by up to a quarter, or by 0.04 × 10²¹ V/m² where it is small.", "The remaining notes are on the crystal's structure and ground state.", "The magnetic order is undecided, since the lowest states are too close to rank with confidence.", "By the formula's charges, its Te has a partly filled s shell, so in the real crystal those ions may split into two valences and open a gap. In our tests BaBiO₃, SrBiO₃ and BiO₂ were metals with one Bi site, but had gaps in lower forms with two."]}, "run_times": {"this_property": ["r²SCAN single point with electric field gradients, 2 runs (10 atoms): 8 s (11×11×11 k-mesh) and 16 s (14×14×14 k-mesh) on 16 vCPUs (AMD EPYC)."]}}